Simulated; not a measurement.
{"formula": "Mg2CrPt9", "space_group": "P4/mmm", "property": "relaxed structure and formation energy", "method": {"name": "r²SCAN", "program": "our DFT code", "known_error": "On magnetic metals in our tests, it missed measured formation enthalpies by 0.08 eV per atom and volumes by 2% on average. Its competing phases and elements may have used any of our builds. Put on one zero, their energies agreed within 0.13 meV per atom in nine of ten, but about one magnetic run in fifty ended in another state."}, "notes": ["A learned potential took the relaxation's first steps, and DFT finished it. No distortion of lower symmetry was looked for, except any that an order of spins or orbitals brings, so the crystal may be unstable against one.", "The values with spin–orbit coupling rest on a further run, with no atom moved and the spins started along c. All the others leave it out. In our tests on six compounds, our DFT code and VASP differed by 0.01 eV per atom on average in the coupling's effect on the formation energy.", "The hull is built from a list of measured and predicted phases of these elements, in the same method. Most of those were relaxed by a learned potential and then loosely by DFT, which in a few left the potential's cell as it was.", "In our tests the cohesive energies of 22 transition metals missed by 0.4 eV per atom on average, and a compound carries its elements' errors in proportion.", "The states at the Fermi level are averaged over about 0.1 eV.", "A label such as Pt1 counts that element's sites, in the structure's order.", "The formation energy is relative to hcp Mg, antiferromagnetic bcc Cr and fcc Pt.", "Our list of phases has no other structure of this formula, so none was compared.", "r²SCAN puts the magnetic metals Cr, Fe and Co too low in energy beside many of their compounds, so one that has been made can seem unstable, most of all where that element is among its competing phases. In our tests, the formation energies of CoSb, Co₂P, Zr₂Co, HfCo₂, FeGe, FeSi and Cr₃Si lay about 0.1 to 0.2 eV per atom above measured ones, but those of Pt's alloys with Cr or Fe (CrPt₃, FePt, FePt₃ and Fe₃Pt) lay about as far below.", "r²SCAN can give a metal moments that are too large, or that the real one lacks, and can choose the wrong order."], "caution": "Some of these results are doubtful; see the notes after them.", "structure": {"cell": {"a": 3.925, "c": 11.714}, "sites": [["Mg", "2g", 0, 0, 0.3341], ["Cr", "1a", 0, 0, 0], ["Pt", "1c", 0.5, 0.5, 0], ["Pt", "2e", 0, 0.5, 0.5], ["Pt", "2h", 0.5, 0.5, 0.3321], ["Pt", "4i", 0, 0.5, 0.1631]], "relaxed_in": "r²SCAN", "before_relaxation": {"source": "a calculated one from the Alexandria database", "space_group": "P4/mmm", "cell": {"a": 3.939, "c": 11.858}, "sites": [["Mg", "2g", 0, 0, 0.3336], ["Cr", "1a", 0, 0, 0], ["Pt", "1c", 0.5, 0.5, 0], ["Pt", "2e", 0, 0.5, 0.5], ["Pt", "2h", 0.5, 0.5, 0.3314], ["Pt", "4i", 0, 0.5, 0.1617]]}}, "values": {"formation_energy_eV_per_atom": -0.533, "energy_above_hull_meV_per_atom": 0, "cohesive_energy_eV_per_atom": 5.37, "band_gap_eV": 0.0, "states_at_fermi_level_per_eV_per_atom": 0.92, "unenhanced_sommerfeld_coefficient_mJ_per_K2_per_mol_of_atoms": 2.16, "density_g_per_cm3": 17.08, "volume_Å3_per_atom": 15.04, "magnetic_order": "antiferromagnetic", "kind_of_order_is_decided_in_this_method": true, "net_moment_μB_per_formula_unit": 0.0, "formation_energy_with_spin_orbit_eV_per_atom": -0.509, "band_gap_with_spin_orbit_eV": 0.0, "states_at_fermi_level_with_spin_orbit_per_eV_per_atom": 0.96, "dimensions_of_bonding": 3, "is_polar": false, "nearest_neighbours_Å": {"Cr–Pt": 2.74, "Pt–Pt": 2.74, "Mg–Pt": 2.76}, "neighbours": {"Mg": "12 Pt (4 at 2.76, 4 at 2.78 and 4 at 2.80 Å) [cuboctahedron]", "Cr": "12 Pt (8 at 2.74 and 4 at 2.78 Å) [cuboctahedron]", "Pt1": "8 Pt at 2.74 Å and 4 Cr at 2.78 Å [cuboctahedron]", "Pt2": "4 Mg at 2.76 Å and 8 Pt at 2.78 Å [cuboctahedron]", "Pt3": "4 Mg at 2.78 Å and 8 Pt (4 at 2.78 and 4 at 2.79 Å) [cuboctahedron]", "Pt4": "2 Cr at 2.74 Å, 8 Pt (2 at 2.74, 4 at 2.78 and 2 at 2.79 Å) and 2 Mg at 2.80 Å [cuboctahedron]"}, "shortest_distances_of_other_pairs_Å": {"Mg–Mg": 3.89, "Mg–Cr": 3.91, "Cr–Cr": 3.93}, "lowest_mixture_of_other_formulas": [{"formula": "Mg3CrPt12", "space_group": "P4/mmm", "share_of_atoms": 0.8, "formation_energy_eV_per_atom": -0.555, "structure_is_from": "Alexandria"}, {"formula": "MgCr2Pt9", "space_group": "P4/mmm", "share_of_atoms": 0.2, "formation_energy_eV_per_atom": -0.436, "structure_is_from": "Alexandria"}], "energy_above_that_mixture_meV_per_atom": -2}, "notes_on_the_results": {"notes": ["The relaxed crystal is itself among the listed phases, one from Alexandria.", "A non-collinear magnetic order, of which none was calculated, is likely to be lower."]}, "run_times": {"relaxation_and_ground_state": ["The learned potential PET-OMat, first guess at the structure, which DFT may not use (12 atoms): 9 s on 4 vCPUs (AMD EPYC).", "Our DFT code, r²SCAN single point, 5 runs (12 atoms, spin-polarised): from 14 s (50 k-points) to 26 s (256 k-points, light settings) on 4 vCPUs (AMD EPYC), summing to 1.9 min.", "Our DFT code, r²SCAN single point, 11 runs (spin-polarised): from 13 s (24 atoms, 100 k-points, light settings) to 85 s (48 atoms, 108 k-points, light settings) on 16 vCPUs, summing to 5.2 min.", "Our DFT code, r²SCAN relaxation, 3 runs (spin-polarised): from 17 s (12 atoms, 196 k-points, 5 steps) to 61 s (24 atoms, 400 k-points, 4 steps) on 16 vCPUs (AMD EPYC), summing to 2.0 min.", "Our DFT code, r²SCAN single point with band energies (24 atoms, 400 k-points, bands at 113 k-points, spin-polarised): 1.7 min on 16 vCPUs (AMD EPYC).", "Our DFT code, r²SCAN single point with density of states (24 atoms, 60 k-points, 480-point k-mesh for the density of states, spin-polarised): 41 s on 16 vCPUs (AMD EPYC).", "Our DFT code, r²SCAN+SOC single point with density of states (24 atoms, 60 k-points, 480-point k-mesh for the density of states): 2.9 min on 16 vCPUs (AMD EPYC).", "Together these used 3.5 vCPU-hours."]}}